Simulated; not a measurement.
{"formula": "CuPd2S4", "space_group": "Fd-3m", "property": "band gap", "method": {"name": "HSE06, without phonons or spin–orbit coupling", "program": "dft", "known_error": "In our tests HSE06 closed several narrow gaps, of up to 0.3 eV, and an optical one of 0.75 eV. A zero can also be false where the real crystal has a lower symmetry."}, "notes": ["The calculation keeps the crystal's symmetry, so it could miss a gap that needs orbitals or charges to order, or atoms to pair."], "caution": "The crystal's structure or ground state is in some doubt; see the notes after the results.", "structure": {"origin_choice": 2, "cell": {"a": 9.942}, "sites": [["Cu", "8a", 0.125, 0.125, 0.125], ["Pd", "16d", 0.5, 0.5, 0.5], ["S", "32e", 0.2571, 0.2571, 0.2571]], "relaxed_in": "r²SCAN", "starting_structure": "a calculated one from the Open Quantum Materials Database"}, "values": {"band_gap_eV": 0.0}, "ground_state": {"method": "r²SCAN", "program": "dft", "energy_above_hull_meV_per_atom": 44, "band_gap_eV": 0.0, "magnetic_order": "none"}, "notes_on_the_results": {"notes": ["The remaining notes are on the crystal's structure and ground state.", "Another structure of this formula, one built by analogy with a form of CuPt₂S₄, in space group Cmmm, lies 10 meV per atom below the crystal."]}, "run_times": {"this_property": ["HSE06 single point, 2 runs (14 atoms, 4×4×4 k-mesh): 23 to 29 s each on 16 vCPUs (Intel Xeon)."]}}